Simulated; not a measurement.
{"formula": "MgTiCo4", "space_group": "F-43m", "property": "surface energy and work function", "of": {"face": "(1 1 0)", "terminations": ["MgTiCo2, with 2 Co at 1.19 Å beneath it as cut", "2 Co, with MgTiCo2 at 1.19 Å beneath it as cut"]}, "method": {"name": "r²SCAN on a slab", "program": "dft", "known_error": "In our r²SCAN tests on four faces of Fe and Ni, work functions were 0.25 to 1.0 eV too low, and Fe's mean surface energy matched measurement; other magnets' are untested."}, "notes": ["The slab was started in the crystal's magnetic order, and no other was tried at the face.", "The surface stress is rough: in our test on one face of a metal, it went from 0.8 to 1.9 N/m with the mesh and the thickness.", "The moments are sizes, for each element's outermost atoms, however deep those lie. Each is within a sphere whose radius is about 0.4 of its atom's shortest bond, so a change in that bond at the face changes the value by that alone.", "The cut breaks 21.8 Mg–Co (2.79 Å), 21.8 Ti–Co (2.79 Å), 18.7 Co–Co (2.37 to 2.39 Å) and 6.2 Mg–Ti (2.92 Å) bonds per nm², for the two new faces together.", "The slab's two sides differ, so its energy and stress are their means, and any pair of numbers is in the order of the terminations.", "The slab is bare and stoichiometric. A learned potential (PET-OMat) chose its cut and starting positions, from which r²SCAN relaxed it, with its middle held. A reconstruction may have been missed, and no other thickness was tried.", "The remaining notes are on the crystal's structure and ground state.", "r²SCAN puts the magnetic metals Cr, Fe and Co too low in energy beside many of their compounds, so one that has been made can seem unstable, most of all where that element is among its competing phases.", "r²SCAN can give a metal moments that are too large, or that the real one lacks, and can choose the wrong order."], "structure": {"cell": {"a": 6.738}, "sites": [["Mg", "4a", 0, 0, 0], ["Ti", "4c", 0.25, 0.25, 0.25], ["Co", "16e", 0.6246, 0.6246, 0.6246]], "relaxed_in": "r²SCAN", "starting_structure": "a calculated one from the Alexandria database", "slab": {"atoms": 30, "thickness_A": 11.9, "surface_cell": {"a": 4.76, "b": 6.74, "gamma": 90.0}}}, "values": {"mean_surface_energy_J_per_m2": 2.22, "work_function_eV": [4.02, 3.98], "mean_tensile_surface_stress_averaged_over_directions_N_per_m": 1.0, "outer_atoms_move_out_from_slab_middle_A": [{"Ti": -0.32, "Co": -0.21, "Mg": 0.15}, {"Co": -0.07}], "moment_within_spheres_of_topmost_atoms_μB": [{"Ti": 1.01, "Co": 1.76}, {"Ti": 0.96, "Co": 2.02}], "their_moment_within_spheres_in_the_crystal_μB": [{"Ti": 0.82, "Co": 1.71}, {"Ti": 0.82, "Co": 1.71}]}, "ground_state": {"method": "r²SCAN", "program": "dft", "energy_above_hull_meV_per_atom": 26, "magnetic_order": "ferrimagnetic"}, "notes_on_the_results": {"notes": ["Another cut of this face gives 2.23 J/m²."]}, "run_times": {"this_property": ["The learned potential PET-OMat, first guess at the structure, which DFT may not use (6 atoms): 12 s on 4 vCPUs (AMD EPYC).", "The learned potential PET-OMat, screening and relaxations of candidate slabs, 3 runs (at most 96 atoms): from 40 s (1 face) to 1.9 min (7 faces) on 16 vCPUs, summing to 3.4 min.", "r²SCAN relaxation in a fixed cell, 6 runs (spin-polarised, cell with vacuum): from 35 s (18 atoms, 64 k-points, 5 steps) to 11 min (36 atoms, 40 k-points, 7 steps) on 16 vCPUs (Intel Xeon), summing to 25 min.", "r²SCAN single point, 8 runs (spin-polarised): from 31 s (18 atoms, 144 k-points, cell with vacuum) to 3.6 min (30 atoms, 108 k-points, cell with vacuum) on 16 vCPUs, summing to 14 min.", "r²SCAN single point, 3 runs (6 atoms, spin-polarised): from 93 s (2,448 k-points) to 2.9 min (3,024 k-points) on 4 vCPUs (AMD EPYC), summing to 6.0 min.", "Together these used 12 vCPU-hours.", "These runs were for 6 cuts of its faces together."]}}